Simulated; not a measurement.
{"formula": "Ba2MgWO6", "space_group": "Fm-3m", "property": "an insulator's quasiparticle gap, as photoemission measures it", "method": {"name": "a repeat of G₀W₀, starting from the crystal as relaxed in r²SCAN", "program": "VASP 6.6.1", "settings": {"start": "r²SCAN"}, "as_run": ["G₀W₀ was repeated only on a coarser k-mesh and with the smaller bases, with no estimate of the repeat's own error. The corrections for finer meshes and for the largest basis are our DFT code's in both results, and are unchecked."], "by_quantity": ["band gap, least direct gap: G₀W₀ from r²SCAN"], "the_first_calculation_in_general": "One step of many-body perturbation theory corrects a starting functional's band edges for screened exchange and correlation. Excitons, phonons and spin–orbit coupling, which usually lower absorption edges, are left out. Started from r²SCAN it averaged 0.1 eV above 24 simple solids' measured gaps, and started from HSE06 0.3, scattering by 0.2. From r²SCAN, shallow filled d levels left gaps too narrow, by 1.4 eV in CuCl and 0.5 in ZnO, probably partly because our basis is incomplete. Our DFT code calculates the quasiparticle levels. Our own scripts extrapolate them in plane waves and k-points, interpolate the corrections onto the crystal's denser bands, and for heavy atoms may estimate spin–orbit coupling from its effect in r²SCAN."}, "notes": ["VASP repeated G₀W₀ from r²SCAN on the ground state's structure, with its own PAW files, on 16 k-points. VASP also repeated the runs that extrapolate the basis, up to a cutoff of 260 eV in the screening, on a coarse mesh. The corrections for finer meshes and higher cutoffs are our DFT code's."], "caution": "Some of these results are doubtful; see the notes after them.", "values": {"band_gap_by_G₀W₀_from_r²SCAN_in_eV": 4.86, "least_direct_gap_by_G₀W₀_from_r²SCAN_in_eV": 4.92, "excess_of_the_least_direct_gap_over_the_band_gap_by_G₀W₀_from_r²SCAN_in_eV": 0.06}, "structure": {"cell": {"a": 8.113}, "sites": [["Ba", "8c", 0.25, 0.25, 0.25], ["Mg", "4a", 0, 0, 0], ["W", "4b", 0.5, 0.5, 0.5], ["O", "24e", 0.262, 0, 0]], "relaxed_in": "r²SCAN", "starting_structure": "a measured one from the Crystallography Open Database"}, "notes_on_the_results": {"notes": ["Band gap by G₀W₀: 4.86 eV with VASP's runs in place of those of our DFT code, against 4.78 from our DFT code alone. The least direct gap is 4.92 eV, against 4.84.", "G₀W₀ was repeated only on a coarser k-mesh and with the smaller bases, with no estimate of the repeat's own error. The corrections for finer meshes and for the largest basis are our DFT code's in both results, and are unchecked."]}, "run_times": {"this_calculation": ["VASP, G₀W₀@r²SCAN quasiparticle energies with their ground state, 4 runs (10 atoms): from 2.1 min (4 k-points, 688 bands, 165 eV screening cutoff) to 5.2 min (4 k-points, 1,312 bands, 260 eV screening cutoff) on 16 vCPUs, summing to 12 min."]}}